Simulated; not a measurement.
{"formula": "FeAl2S4", "space_group": "I-42m", "property": "electric field gradients and quadrupole couplings", "method": {"name": "r²SCAN", "program": "dft", "known_error": "In our tests on 74 crystals, none a known magnet or with a U, 83 quadrupole couplings lay typically 10% from the measured ones, but small ones can be far off, and in four salts with nearly degenerate d orbitals Fe's Mössbauer splittings were mostly 1.6 to 3 times too large."}, "notes": ["The gradients are for atoms at rest. Vzz is the tensor's principal value of largest size. A coupling is the size of eQVzz/h, for the isotope's tabulated quadrupole moment Q (Stone, IAEA, INDC(NDS)-0833, 2021).", "The gradients are those of the magnetic state, whose order, uneven filling of the orbitals or slight distortion can give a site a gradient or an asymmetry that the structure's symmetry forbids. Where it makes a site's atoms differ, the largest is given. An NQR line leaves out the hyperfine field of that order, which would split it.", "The remaining notes are on the crystal's structure and ground state.", "r²SCAN can choose the wrong magnetic order, or give one to a crystal that really has none."], "caution": "The crystal's structure or ground state is in some doubt; see the notes after the results.", "values": {"sites": {"Fe": {"Vzz_1e21_V_per_m2": 14.0, "asymmetry": 0.01}, "Al": {"Vzz_1e21_V_per_m2": 0.25, "asymmetry": 0.01, "Vzz_axis": "along c", "isotope": "27Al", "quadrupole_coupling_size_MHz": 0.881, "highest_NQR_line_MHz": 0.264}, "S": {"Vzz_1e21_V_per_m2": -6.8, "asymmetry": 0.52, "isotope": "33S", "quadrupole_coupling_size_MHz": 11.4, "highest_NQR_line_MHz": 5.96}}}, "structure": {"cell": {"a": 5.166, "c": 10.981}, "sites": [["Fe", "2a", 0, 0, 0], ["Al", "4d", 0, 0.5, 0.25], ["S", "8i", 0.245, 0.245, 0.3726]], "relaxed_in": "r²SCAN", "starting_structure": "a calculated one from the Alexandria database"}, "ground_state": {"method": "r²SCAN", "program": "dft", "energy_above_hull_meV_per_atom": 0, "magnetic_order": "antiferromagnetic"}, "notes_on_the_results": {"notes": ["By Löwdin's projections, Al's p orbital along the axis of Vzz holds 0.53 electrons, and the two across it 0.54 each on average. These counts move charge from anions to cations, so they compare only between sites with like neighbours, and to about 0.03 electron. In our tests an imbalance of under 0.2 electron followed the gradient poorly.", "The remaining notes are on the crystal's structure and ground state.", "Without a U, the gap in r²SCAN of a compound with moments on an open d shell can be several times too narrow."]}, "run_times": {"this_property": ["r²SCAN single point with electric field gradients (14 atoms, 128 k-points, spin-polarised): 24 s on 16 vCPUs (AMD EPYC).", "r²SCAN single point (14 atoms, 128 k-points, spin-polarised): 18 s on 16 vCPUs (AMD EPYC).", "Together these used 11 vCPU-minutes."]}}